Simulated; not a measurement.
{"formula": "Tb7RuI12", "space_group": "R-3", "property": "magnetic ground state among collinear orders", "method": {"name": "r²SCAN+rVV10", "program": "our DFT code", "known_error": "On oxides and halides that come out as metals without a U in our tests, it told rightly whether a magnet has a net moment or is an antiferromagnet in 25 of 44, and gave moments to 32 of 38 that have no magnetic order. Its competing phases and elements may have used any of our builds. Put on one zero, their energies agreed within 0.13 meV per atom in nine of ten, but about one magnetic run in fifty ended in another state."}, "notes": ["The moments are spins alone, and a site's is that within a sphere whose radius is about 0.4 of its atom's shortest bond.", "A label such as Tb2 counts that element's sites, in the structure's order.", "The values with spin–orbit coupling rest on a further run, with no atom moved and the spins started along c. All the others leave it out. That run, and the one without it on the same k-points, are VASP's in r²SCAN, since our DFT code can't add it with our PAW files that hold 4f electrons in the core. VASP's hold them there too.", "Tb is calculated as trivalent, with its 4f electrons held in the core, so their moment and levels are left out. Its PAW file is pslibrary's, regenerated with an added f projector that was set by agreement with VASP.", "Without a U, r²SCAN+rVV10 can turn an insulating oxide or halide with moments into a metal.", "The ground state's values with spin–orbit coupling are our DFT code's without it, plus the changes that VASP finds in r²SCAN, since our DFT code can't add it with our PAW files that hold 4f electrons in the core.", "r²SCAN+rVV10 can give a metal moments that are too large, or that the real one lacks, and can choose the wrong order."], "caution": "Some of these results are doubtful; see the notes after them.", "values": {"magnetic_order_without_4f_moments": "ferromagnetic", "kind_of_order_is_decided_in_this_method": false, "net_moment_without_4f_moments_μB_per_formula_unit": 1.01, "magnetisation_without_4f_moments_T": 0.016, "site_moments_without_4f_moments_μB": {"Tb2": 0.04, "Ru": -0.09}, "spin_polarisation_at_fermi_level_percent_without_4f_moments": -60, "with_spin_orbit": {"net_spin_moment_without_4f_moments_μB_per_formula_unit": 1.0}, "without_it_on_the_same_k_points": {"net_spin_moment_without_4f_moments_μB_per_formula_unit": 1.0}, "list_of_orders": [{"order": "parallel spins", "energy_meV_per_magnetic_atom": 0}, {"order": "no moments", "energy_meV_per_magnetic_atom": 12.5}]}, "structure": {"cell": {"a": 15.467, "c": 10.715}, "sites": [["Tb", "3a", 0, 0, 0], ["Tb", "18f", 0.0449, 0.1609, 0.3613], ["Ru", "3b", 0, 0, 0.5], ["I", "18f", 0.0156, 0.587, 0.1622], ["I", "18f", 0.0505, 0.1804, 0.838]], "relaxed_in": "r²SCAN+rVV10", "starting_structure": "a calculated one from the Materials Project"}, "ground_state": {"method": "r²SCAN+rVV10", "program": "our DFT code", "energy_above_hull_meV_per_atom": 3}, "notes_on_the_results": {"notes": ["By their coarse meshes of k-points, the list's energies can be several meV off.", "The polarisation is averaged over about 0.1 eV, and is negative since it favours the minority spin.", "The magnetic order is undecided, since a rougher run with opposed spins, which are slight within the atomic spheres, ended near or below parallel spins and wasn't followed up. The values are for the lowest of the other states. The pairs that I bridges at over 140° are Tb–I–Tb at 6.41 Å (169°), all parallel.", "No state is clearly lower than this one, of those found from four collinear starts. The list's distances and energies, per magnetic atom, are from rougher runs with fewer k-points, on the structure relaxed from parallel spins. With the two compared states relaxed and with the full k-points, the best other state lies 11.2 meV per magnetic atom higher. One rougher run, whose opposed spins are slight within the atomic spheres, ended 0.2 meV per magnetic atom below parallel spins, and isn't counted among the other states. So parallel spins may lead by less or not at all. The atoms that count as magnetic here are 6/7 of the Tb and all of the Ru.", "The majority spin has a gap of 0.16 eV, with the Fermi level within 0.05 eV of its upper edge."]}}